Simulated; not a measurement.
{"formula": "Sc2MgAu3", "space_group": "P4/mmm", "property": "optical response and colour of a metal", "method": {"name": "r²SCAN", "program": "dft", "known_error": "In our tests on 21 metals, its reflectance near 633 nm missed the measured one by 4 percentage points in the median, but by 19 to 28 in copper, TiN and AuAl₂, and in an earlier test by 38 in VN."}, "notes": ["The spectrum is that of independent particles, without local fields or spin–orbit coupling. The free electrons' damping isn't calculated, but taken as 0.1 eV. The transitions between bands are smeared by 0.1 eV, and their lifetimes, which would smooth peaks and dips, are left out.", "A reflectance is a flat surface's at normal incidence, and the colour is that of its mirror reflection in daylight. They and ε are means over polarisations. The film is free-standing and has that mean ε, and the sunlight is AM1.5G. The sphere is far smaller than the wavelength, and a value for a range is a mean over photon energy.", "r²SCAN puts the filled d bands of Au too high, so any transitions from them begin too low, in a true metal by some tenths of an eV.", "The lowest plasmon is taken as the first energy at which ε₁ rises through zero with an ε₂ under 2, or under 5 if that zero is sharp. The strongest peak of energy loss can lie far higher. Over 8 eV ε₁ often grazes zero, so the plasmon can be many eV wide, and another zero could have counted. Its energy hasn't been tested against measurement."], "caution": "The crystal's structure or ground state is in some doubt; see the notes after the results.", "values": {"unscreened_plasma_energy_of_free_electrons_eV": 5.65, "least_unscreened_plasma_energy_over_polarisations_eV": 5.41, "polarisation_of_plasmon_and_onset": "none, as they are those of the mean ε", "lowest_plasmon_eV": 11.69, "interband_onset_eV": null, "reflectance_percent": {"450 nm": 40, "550 nm": 54, "633 nm": 63, "650 nm": 64}, "permittivity_at_633_nm": {"ε1": -7.8, "ε2": 11}, "interband_ε2": {"0.5 eV": 77, "0.75 eV": 37, "1 eV": 23, "1.25 eV": 13, "1.5 eV": 13, "2 eV": 11, "3 eV": 7.3, "5 eV": 5.8}, "plasmonic_quality_−ε1/ε2_at_633_nm": 0.68, "colour_CIELAB": {"L*": 79, "a*": 4, "b*": 16, "C*": 16}, "sunlight_absorbed_by_an_opaque_piece_percent": 35, "daylight_through_a_10_nm_film_percent": 42, "width_of_hyperbolic_range_eV": 0.0, "absorption_of_a_small_sphere_in_water_um2_per_um3": {"400 to 700 nm": 28, "700 to 1350 nm": 5.4}, "mean_interband_ε2_from_800_to_2500_nm": 28}, "structure": {"cell": {"a": 3.344, "c": 10.108}, "sites": [["Sc", "2g", 0, 0, 0.3286], ["Mg", "1a", 0, 0, 0], ["Au", "1d", 0.5, 0.5, 0.5], ["Au", "2h", 0.5, 0.5, 0.1667]], "relaxed_in": "r²SCAN", "starting_structure": "a calculated one from the Alexandria database"}, "ground_state": {"method": "r²SCAN", "program": "dft", "energy_above_hull_meV_per_atom": 24, "magnetic_order": "none"}, "notes_on_the_results": {"notes": ["The free electrons' plasma energy is 5.65 eV (5.8 across c and 5.4 along c). The mean ε₁ first rises through zero at 2.91 eV, but with an ε₂ of 7.4 that is too damped to count as a plasmon. The lowest zero that is sharp, or has little loss, is the plasmon at 11.69 eV.", "Up to 8 eV, the mean ε₂ of the transitions between bands has local peaks of 9.5 at 3.8 eV and 7.6 at 6.2 eV. It is already over 1 at 0.3 eV, the lowest energy that is looked at, so no onset is given. A clear window, in which it stays under 1 just above the plasmon, is looked for only where the plasmon lies under 5 eV.", "At 633 nm, depending on the polarisation, it reflects 62% across c and 67% along c, a contrast of 5 points.", "The absorption of a small sphere of it in water has no strong, clear peak between 0.5 and 5 eV, but rises to 69 μm² per μm³ by 5 eV. The sphere's plasmon needs ε₁ near −3.5 and a small ε₂.", "From 3.73 eV to 4.35 eV, ε₁ is negative for one polarisation and positive for another, and that is the widest of several such stretches. But to count as hyperbolic it has to be larger in size than ε₂ in both, and no such range is 0.05 eV wide. Within that stretch it comes nearest at 4.01 eV, where ε is −1.1 + 8.5i across c and 1.4 + 10i along c.", "The remaining notes are on the crystal's structure and ground state.", "Another structure of this formula, one from Alexandria in space group P-3m1, lies 22 meV per atom below the crystal."]}, "run_times": {"this_property": ["r²SCAN single point with independent-particle optics (6 atoms, 486 k-points, 90 bands, k·p interpolation between the k-points): 49 s on 4 vCPUs (AMD EPYC)."]}}